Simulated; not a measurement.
{"formula": "Ba2NH", "space_group": "R-3m", "property": "point defect", "of": {"defect": "H vacancy"}, "method": {"name": "r²SCAN supercell at one k-point, searched from several starting structures in PBEsol, corrected for its size, and set against HSE06's band edges", "program": "VASP 6.6.1, with our DFT code for the band edges and the permittivity, and pydefect 0.10.1 for the correction", "known_error": "Seven anion vacancies' levels were 0.6 eV from measured ones on average; formation energies were 0.5 eV off for Schottky and Frenkel pairs, nearly all in halides, and a like calculation of neutral oxygen vacancies was 0.8 eV off."}, "notes": ["Charges from +1 to −1 were calculated, in a supercell of 48 atoms whose images lie 10.8 Å apart. There, at one mean-value k-point, away from Γ, VASP relaxed five defect structures with PBEsol, and then, with r²SCAN, the best at each charge that the defect held. A relaxation stops, often at its first step in the second functional, once it is predicted to gain under 4 meV more in the first or 8 meV in the second, and that gain is counted. One that runs out of steps may have up to 50 meV left. The size correction (after Kumagai and Oba) uses a static permittivity of 15 to 105 by axis.", "The remaining notes are on the crystal's structure and ground state.", "A real form can lie above another if it is made at high pressure or temperature. DFT can also misrank two forms, as r²SCAN puts rutile above anatase, and hcp Co above bcc.", "The gap in r²SCAN is typically 20 to 30% too narrow, by our tests."], "values": {"host_band_gap_eV": 1.98, "stable_charges": [1, 0], "transition_levels": [{"charges": "+1/0", "above_valence_band_eV": 1.98, "below_conduction_band_eV": 0.0, "kind": "shallow donor"}], "formation_energy_with_fermi_level_at_valence_band_top_eV": {"+1": -1.19, "0": 0.79}, "formation_energy_with_fermi_level_in_mid_gap_eV": -0.2, "growth_for_these_energies": {"favours_the_defect": "most", "chemical_potentials_from_elements_at_0_K_eV": {"H": -0.9}, "in_equilibrium_with": ["solid Ba₄N₂H from Alexandria"]}, "opposite_growth": {"chemical_potentials_from_elements_at_0_K_eV": {"H": -0.73}, "in_equilibrium_with": ["N₂ gas at 1000 K and 1 bar", "solid BaH₂ from the Materials Project"], "adds_to_formation_energy_eV": 0.17}}, "structure": {"cell": {"a": 4.008, "c": 20.714}, "sites": [["Ba", "6c", 0, 0, 0.2609], ["N", "3a", 0, 0, 0], ["H", "3b", 0, 0, 0.5]], "relaxed_in": "r²SCAN", "starting_structure": "a measured one from the Crystallography Open Database"}, "ground_state": {"method": "r²SCAN", "program": "our DFT code", "energy_above_hull_meV_per_atom": 13, "magnetic_order": "none"}, "notes_on_the_results": {"notes": ["Aligned by the mean electrostatic potential, HSE06's valence-band top lies 0.47 eV below r²SCAN's, and its conduction-band bottom 0.20 eV above r²SCAN's, whose gap is 1.31 eV with the supercell's settings. Unless it is said below, a deep level stays put while those edges move, so its depth changes by that edge's shift.", "The level (+1/0) is shallow: no deeper state of its electron was found by a search that began in PBEsol, and a hydrogen-like model with a calculated band mass of 0.86 free-electron masses binds it by under 0.01 eV.", "At a charge of +1, its 6 nearest Ba (at first 3.03 Å away) move about 0.1 Å outwards.", "H₂ and N₂ are taken as no richer than at 1000 K and 1 bar, and all else is at 0 K. With the Fermi level less than 1.19 eV above the valence-band top its energy is below zero, so it would form until it had pushed the Fermi level back.", "The remaining notes are on the crystal's structure and ground state.", "The crystal lies 13 meV per atom above another structure of this formula, one from OQMD in space group P-3m1."]}, "run_times": {"this_property": ["Our DFT code, r²SCAN single point, 2 runs (4 atoms): 6 s (108 k-points) and 7 s (400 k-points) on 4 vCPUs (AMD EPYC).", "Our DFT code, HSE06 single point with band energies (4 atoms, 196 k-points, bands at 5 k-points): 43 s on 16 vCPUs (AMD EPYC).", "Our DFT code, r²SCAN single point with band energies (4 atoms, 196 k-points, bands at 4 k-points): 6 s on 4 vCPUs (AMD EPYC).", "Our DFT code, r²SCAN DFPT Γ-point phonons, permittivity and Born charges with their ground state (4 atoms, 196 k-points, further k-points of its own for the field's response): 27 s on 4 vCPUs (AMD EPYC).", "Our DFT code, r²SCAN DFPT Γ-point phonons with their ground state (4 atoms, 784 k-points): 12 s on 16 vCPUs (AMD EPYC).", "pydefect, finite-size charge corrections, 4 runs: 2 to 4 s each on 4 vCPUs, summing to 13 s.", "Its runs, timed or not, include those on the perfect crystal, and any on an element, but not those behind its hull of competing phases."]}}